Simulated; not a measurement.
{"formula": "LiMg(NH3)2(BH4)3", "space_group": "P6_3/m", "property": "lattice thermal conductivity", "of": {"temperature_K": 300}, "method": {"name": "the phonons' Boltzmann equation with three-phonon, four-phonon and isotope scattering, and wave-like tunnelling between branches, on forces from r²SCAN", "program": "The DFT code, phono3py 4.13 and FourPhonon 1.3, with our own scripts for the force constants", "known_error": "In our tests near 300 K, some in PBEsol, crystals that were too anharmonic for this method or had imaginary modes came out at 0.3 to 4 times the measured value."}, "notes": ["The crystal is taken as perfectly ordered, and any mixing of its elements on one kind of site, as in a solid solution, would usually lower the conductivity, and greatly if their masses differ widely.", "Wavevectors q are in the reciprocal axes of the conventional cell.", "The remaining notes are on the crystal's structure and ground state.", "The gap in r²SCAN is typically 20 to 30% too narrow, by our tests."], "caution": "Some of these results are doubtful; see the notes after them.", "structure": {"cell": {"a": 7.778, "c": 7.845}, "sites": [["Li", "2b", 0, 0, 0], ["Mg", "2c", "1/3", "2/3", 0.25], ["B", "6h", 0.0567, 0.3061, 0.25], ["N", "4f", "1/3", "2/3", 0.5205], ["H", "6h", 0.0313, 0.4496, 0.25], ["H", "6h", 0.1247, 0.7674, 0.25], ["H", "12i", 0.0221, 0.7881, 0.6216], ["H", "12i", 0.227, 0.6921, 0.5698]], "relaxed_in": "r²SCAN", "starting_structure": "a calculated one from the Open Quantum Materials Database"}, "values": {"conductivity_W_per_m_K": null}, "ground_state": {"method": "r²SCAN", "program": "dft", "energy_above_hull_meV_per_atom": 0, "magnetic_order": "none"}, "notes_on_the_results": {"notes": ["The conductivity isn't settled, since at 300 K the calculated widths of its phonons are on average 72.7% of their frequencies, counting none as over 100%, and we trust this perturbation theory only up to 8%. Without four-phonon scattering, whose calculated rates are unsure once they are so high, the mean width would be 10.8%. The fitted force constants give no imaginary phonon.", "The solution itself came to 2.75 W/(m K), as a mean over directions. That and the figures below may be far off, and count as no values. In our tests, crystals that were too anharmonic mostly came out at 0.4 to 0.9 times their measured conductivities, but CuI at 4 times. The force constants were fitted to the forces in 28 randomly displaced supercells, with Born charges found by perturbation theory with r²SCAN.", "By direction, the solution came to 3.01 W/(m K) in the plane of a and b, and 2.24 along c.", "The heat capacity is 2.13 MJ/(m³ K). In displacements as large as classical thermal motion's, the cubic forces are 19% of the harmonic ones. The strongest bonds set that figure, which says little of a loosely held atom. Over all the modes, most of which carry little heat, the phonons' widths are on average 72.7% of their frequencies, and would be 10.8% without four-phonon scattering. Four-phonon collisions make 75% of the scattering of those that carry the heat.", "Half of the heat is carried by phonons below 55 cm⁻¹, and nine tenths below 140, in a spectrum that reaches 3516 and whose widest gap runs from 2493 to 3409. Half is carried by free paths of over 1.7 nm, in modes that hold 0.25% of the heat capacity. Half is carried by phonons that are faster than 2.8 km/s, and half by those that live longer than 0.43 ps. These medians follow whichever modes still carry the heat, so more scattering can raise them.", "By frequency, in steps of 50 cm⁻¹ from zero, the shares of the heat are 48, 36, 6, 1, 2, 1 and 3%, with 2% above 350. By branch, counted from the lowest at each wavevector, the first 6 carry 29, 23, 24, 2, 5 and 1%, and the other 144 together 16%.", "These are the 8 modes with the largest shares of the heat on this mesh of 125 wavevectors, each with its number of equivalent wavevectors, its frequency, speed and lifetime, and their joint share: branch 1 at q = (1/5, 0, 0), ×6, 29 cm⁻¹, 2.8 km/s, 2.3 ps, 17.2%; branch 2 at q = (1/5, 0, 0), ×6, 32 cm⁻¹, 3.1 km/s, 1.6 ps, 14.4%; branch 3 at q = (1/5, 0, 0), ×6, 59 cm⁻¹, 5.6 km/s, 0.43 ps, 12.9%; branch 3 at q = (0, 0, 1/5), ×2, 49 cm⁻¹, 5.4 km/s, 0.88 ps, 7.5%; branch 1 at q = (1/5, 0, 1/5), ×12, 39 cm⁻¹, 2.7 km/s, 0.53 ps, 6.1%; branch 2 at q = (1/5, 1/5, 1/5), ×12, 59 cm⁻¹, 2.6 km/s, 0.41 ps, 3.5%; branch 1 at q = (1/5, 1/5, 1/5), ×12, 57 cm⁻¹, 2.4 km/s, 0.29 ps, 2.2%; branch 5 at q = (2/5, 1/5, 0), ×6, 76 cm⁻¹, 2.4 km/s, 0.64 ps, 2.1%. The modes nearest Γ also stand for the longer waves that the mesh misses, so their shares, and those of the lowest frequencies, depend on the mesh. The four-phonon rates are sampled at random, so the lifetime and share of a mode that is scattered mostly that way can be far off.", "It would be 26% higher without four-phonon scattering, the same with one isotope of each element, and the same by relaxation times. Tunnelling between modes gives 97% of it, or 2.7 W/(m K), which is left out of the shares of the heat above. In grains of 100 nm, whose walls scatter every phonon, it is 2.75 W/(m K), or 100% as much. That includes 2.7 W/(m K) of tunnelling, which was calculated again with the walls' scattering added to the modes' widths. Of the heat in those grains, tunnelling aside, half is carried below 56 cm⁻¹ and nine tenths below 145, and the lowest three branches carry 76%. With tunnelling, the conductivity within such a grain is 3.00 W/(m K) along a, 3.00 along b and 2.23 along c. Tunnelling isn't calculated again for the mean values without four-phonon scattering and with one isotope of each element, but is held at 2.7 W/(m K).", "By the fitted force constants, the lowest optical mode at Γ is 96 cm⁻¹, moving the atoms mostly along c, with 41% of its kinetic energy on N, 39% on Mg and 17% on H; and the lowest mode of the waves that double the cell, at A, is 60 cm⁻¹, moving the atoms mostly perpendicular to c, with 29% of its kinetic energy on N, 24% on B, 22% on Mg and 19% on H. A mode can be low because its atoms are heavy, so these shares needn't show which atom is held most loosely.", "At 300 K its phonons are strongly damped. Heat then also shifts their frequencies, which is left out, and can change the value by a third or more. The widths and the four-phonon share may be too high, and the conductivity too low, since the crystal has stiff bonds, with phonons up to 3516 cm⁻¹, and where such bonds swing, as in a molecular ion, this method can overstate four-phonon scattering. Hydrogen's zero-point motion is large, and its effect on the force constants is left out. In our test, r²SCAN gave LiH 1.5 times its measured conductivity, and NaH 3 times a pressed pellet's.", "A separate calculation of its harmonic spectrum, by frozen waves, found no imaginary mode at its own wavevectors.", "The remaining notes are on the crystal's structure and ground state.", "The crystal's relaxation began in space group P6_3 with 50 atoms in the primitive cell, and ended within 0.03 Å of the higher symmetry of space group P6_3/m."]}, "run_times": {"this_property": ["Drawing of randomly displaced supercells: 4 s on 4 vCPUs (AMD EPYC).", "r²SCAN single point, 32 runs: from 6 s (150 atoms, 2 k-points) to 29 s (250 atoms, 2×2×2 k-mesh) on 16 vCPUs (AMD EPYC), summing to 6.9 min.", "r²SCAN DFPT permittivity and Born charges with their ground state (50 atoms, 3×3×3 k-mesh, further k-points of its own for the field's response): 18 s on 16 vCPUs (AMD EPYC).", "phono3py and FourPhonon, phonon Boltzmann transport with three-phonon scattering and randomly sampled four-phonon processes, after a fit of force constants to given forces (50 atoms, 125 three-phonon q-points): 8.6 min on 16 vCPUs (Intel Xeon).", "Together these used 4.2 vCPU-hours."]}}